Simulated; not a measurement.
{"formula": "RbAsF6", "space_group": "R-3", "property": "dielectric response", "method": {"name": "r²SCAN perturbation theory, at 0 K", "program": "dft", "known_error": "In our tests against measurements, in r²SCAN, electronic permittivities of main-group and closed-shell compounds were typically 4% too high (65 crystals), and static ones under 20 were 4% off (85, mostly measured at room temperature)."}, "notes": ["The indices and the reflectance, at normal incidence, hold well below the gap and above the vibrations, and the polarisability is by Clausius and Mossotti's relation. A single permittivity is a mean over directions, and the single index and the reflectance follow from the mean electronic permittivity. The principal indices are listed lowest first, and the birefringence is their spread.", "Tensors have x along a and y in the plane of a and b, and a Born tensor is that of the atom at its site's listed position, with a row for each direction of the field.", "The listed frequencies are harmonic, at Γ and transverse, with each degenerate set given once. Stability away from Γ wasn't calculated.", "The remaining notes are on the crystal's structure and ground state.", "The gap of a halide in r²SCAN is typically 25 to 35% too narrow, by our tests."], "values": {"static_permittivity": 4.58, "electronic_permittivity": 1.97, "ionic_permittivity": 2.61, "refractive_index": 1.4, "principal_refractive_indices": [1.4, 1.4, 1.411], "birefringence": 0.012, "reflectance_below_the_gap": 0.028, "electronic_polarisability_Å3_per_formula_unit": 7.01, "static_permittivity_tensor": [[4.61, 0, 0], [0, 4.61, 0], [0, 0, 4.54]], "electronic_permittivity_tensor": [[1.96, 0, 0], [0, 1.96, 0], [0, 0, 1.99]], "born_charges_e": [{"site": "Rb", "mean": 1.27, "tensor": [[1.27, -0.03, 0], [0.03, 1.27, 0], [0, 0, 1.29]]}, {"site": "As", "mean": 3.88, "tensor": [[3.81, 0.06, 0], [-0.06, 3.81, 0], [0, 0, 4.01]]}, {"site": "F", "mean": -0.86, "tensor": [[-0.62, 0.08, 0.07], [0.1, -1.07, -0.28], [0.06, -0.28, -0.88]]}], "infrared_active_frequencies_cm-1": [78, 92, 238, 246, 372, 387, 673, 676], "permittivity_that_each_adds": [1.34, 0.62, 0.0, 0.0, 0.23, 0.13, 0.2, 0.1], "other_optical_frequencies_cm-1": [67, 84, 361, 363, 562, 668], "highest_polar_longitudinal_frequency_cm-1": 729}, "structure": {"cell": {"a": 7.459, "c": 7.481}, "sites": [["Rb", "3a", 0, 0, 0], ["As", "3b", 0, 0, 0.5], ["F", "18f", 0.0612, 0.2126, 0.6357]], "relaxed_in": "r²SCAN", "starting_structure": "a calculated one from the Materials Project"}, "ground_state": {"method": "r²SCAN", "program": "dft", "energy_above_hull_meV_per_atom": 0, "magnetic_order": "none"}, "notes_on_the_results": {"notes": ["Of the 2.61 that the ions add to the mean permittivity, 1.34 comes from the vibration at 78 cm⁻¹ (kinetic energy 69% Rb, 20% F and 11% As), 0.62 from that at 92 cm⁻¹ (69% Rb and 21% F) and 0.23 from that at 372 cm⁻¹ (67% F and 33% As). The polar vibrations' mean frequency, weighted by what each adds and taken over inverse squares, is 94 cm⁻¹.", "The lowest optical vibration's kinetic energy is 100% F, and the highest one's 71% F and 29% As.", "The structure's symmetry forbids piezoelectricity."]}, "run_times": {"this_property": ["r²SCAN DFPT Γ-point phonons, permittivity and Born charges with their ground state (8 atoms, 81 k-points, further k-points of its own for the field's response): 8 s on 16 vCPUs (AMD EPYC)."]}}